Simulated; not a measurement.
{"series": "Loss of Br from TiBrₙCp₄₋ₙ as a radical, in the gas", "what_changes": "the number of Br ligands, n", "about": "These values are gathered from the members' own records, and the series may have further members that aren't given here. A pair of members is compared in the methods that have both. The methods disagree on it if two put it in opposite orders, each by more than any stated margin, and it's otherwise too close to tell if one is within that margin. Signs are counted likewise. A percentage is null where the mean size is within the margin. Agreement between methods doesn't show that they're right.", "quantities": [{"quantity": "the reaction's enthalpy at 298 K, in kJ/mol", "methods_and_checks": ["Single points, in Gaussian bases, on PBE0-D3(BJ) structures, with shared vibrational and spin–orbit terms. CCSD(T) is in a triple-zeta basis, with MP2's correction to quadruple zeta. A member may never have been made. The check that follows covers only the members that are marked as within it. On 30 measured transition metals' bond enthalpies (nearly all to F, Cl or methyl, and none of them to Zr or Hf), ωB97M-V is off by a mean of 18 kJ/mol (4.8%), and passes the marks that were set beforehand."], "members": [{"member": "TiCp2Br2", "note": "It's within the check. ωB97M-V's reaction energy is 48 kJ/mol below CCSD(T)'s 283 (both electronic), so the main value is unsure.", "ωB97M-V": 214.6, "PBE0-D3(BJ)": 237.5, "r²SCAN-D4": 259.9, "ωB97M(2)": 267.3, "CCSD(T)": 262.9}, {"member": "TiCpBr3", "note": "It's within the check. ωB97M-V's reaction energy is 44 kJ/mol below CCSD(T)'s 315 (both electronic), so the main value is unsure.", "ωB97M-V": 252.4, "PBE0-D3(BJ)": 279.8, "r²SCAN-D4": 309.2, "ωB97M(2)": 301.8, "CCSD(T)": 296.1}, {"member": "TiBr4", "note": "It's within the check. ωB97M-V's reaction energy is 44 kJ/mol below CCSD(T)'s 334 (both electronic), so the main value is unsure.", "ωB97M-V": 271.9, "PBE0-D3(BJ)": 302.8, "r²SCAN-D4": 338.3, "ωB97M(2)": 322.6, "CCSD(T)": 316.0}], "agreement": {"margin": 4.0, "all methods": {"on_each_member's_sign": {"agree": 3, "disagree": 0}, "on_each_pair's_order": {"agree": 3, "disagree": 0}}, "PBE0-D3(BJ) against ωB97M-V": {"on_each_member's_sign": {"agree": 3, "disagree": 0}, "on_each_pair's_order": {"agree": 3, "disagree": 0}, "mean_difference": 27.1, "mean_absolute_difference_as_percent_of_the_mean_size": 11.0, "mean_absolute_difference_in_changes_between_members_as_percent_of_their_mean_size": 14.0}, "r²SCAN-D4 against ωB97M-V": {"on_each_member's_sign": {"agree": 3, "disagree": 0}, "on_each_pair's_order": {"agree": 3, "disagree": 0}, "mean_difference": 56.2, "mean_absolute_difference_as_percent_of_the_mean_size": 22.8, "mean_absolute_difference_in_changes_between_members_as_percent_of_their_mean_size": 36.8}, "ωB97M(2) against ωB97M-V": {"on_each_member's_sign": {"agree": 3, "disagree": 0}, "on_each_pair's_order": {"agree": 3, "disagree": 0}, "mean_difference": 50.9, "mean_absolute_difference_as_percent_of_the_mean_size": 20.7, "mean_absolute_difference_in_changes_between_members_as_percent_of_their_mean_size": 5.8}, "CCSD(T) against ωB97M-V": {"on_each_member's_sign": {"agree": 3, "disagree": 0}, "on_each_pair's_order": {"agree": 3, "disagree": 0}, "mean_difference": 45.4, "mean_absolute_difference_as_percent_of_the_mean_size": 18.4, "mean_absolute_difference_in_changes_between_members_as_percent_of_their_mean_size": 8.0}}}, {"quantity": "the length of the bond that breaks, in Å", "methods_and_checks": ["Relaxed in PBE0-D3(BJ), in the DFT code. On 33 measured gas-phase bond lengths, PBE0-D3(BJ) is off by a mean of 0.009 Å (0.5%), and passes the marks that were set beforehand."], "members": [{"member": "TiCp2Br2", "PBE0-D3(BJ)": 2.494}, {"member": "TiCpBr3", "PBE0-D3(BJ)": 2.368}, {"member": "TiBr4", "PBE0-D3(BJ)": 2.311}]}]}